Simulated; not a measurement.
{"series": "Guests making the same hops into vacancies of amorphous Ta₅₀C₂₅N₂₅, in which only the guest changes", "guest": "Bi", "host": "amorphous Ta₅₀C₂₅N₂₅", "what": "One Bi atom on a site of Ta, hopping into a vacancy of that site's element beside it. A real glass needn't diffuse by vacancies, which can close up, above all when it's warm.", "method": "Plane-wave PAW DFT in our DFT code, in neutral cells at the host's own lattice, with a Gaussian smearing of 0.1 eV and no vibrational terms. r²SCAN relaxed the atoms to about 0.025 eV/Å, and ran climbing-image elastic bands to 0.06, at the one k-point (¼, ¼, ¼) and without the program's default test that a top has only one unstable direction. Its energies are single points with a search for lower electronic states, on a shifted 2×2×2 mesh, with a smooth cutoff centred on 510 eV, and are extrapolated to no smearing. PBEsol and RPBE have the same structures, scaled to the host's volume in that functional, with no relaxation or search of their own, so a very low barrier can come out negative. They start from r²SCAN's state, or for a foreign guest from V to Ni afresh, with a moment on it.", "search": "The learned potential PET-MAD-S 1.6 tried 24 random vacancies, each with up to three of its nearest like atoms. 22 stayed open at both ends of a hop with a barrier, and each took its easiest such hop. r²SCAN ran 12 of them for the host's own atom, and these are among those that it confirmed. So they aren't a fair sample of all its sites, and probably favour that atom over a guest. A guest starts from that atom's band. The potential also relaxed three bowed paths for it, and r²SCAN ran the lowest that went another way, if that was about as low. Other neighbours' hops, and the vacancy's way back round the guest, weren't tried.", "definitions": "The substitution energy is that of exchanging a host atom for the guest, with both elements as reservoirs. It and the binding count from any lower state to which the host relaxed once its atom was put back (host_settled_by_eV). A vacancy's formation energy is against its own element too. The binding is positive where the guest makes the vacancy cheaper to form. The barrier is the path's top over its start. The activation over the host's own atom is the guest's barrier, less that atom's on the same hop and less the binding. An element's reference is its crystal, relaxed in each functional: rhombohedral Bi; body-centred cubic Ta. A rate is (kT/h) exp(−barrier/kT), with that prefactor assumed, for a guest that is already at the start. It ignores the hop back, and so is no rate of diffusion. Neighbours lie within 0.45 Å of the sum of the two covalent radii. Charges and volumes are Bader's, and are null where the program warned of unstable basins at or beside the guest, and for Be, whose charges proved erratic. Moments are Hirshfeld's, and in a host that is otherwise no magnet a small one on the cell alone may be an artefact. atoms_near lists those within 3.6 Å of the guest, by their x, y and z from it in Å. band is at the one k-point, and gives each image's distance of the guest from its start in Å, and its energy in eV. Of the other bands, an unfinished one was usually stopped as too high, so its top is no saddle, and one to no well ends under 0.05 eV below its top. band's_warnings are the program's own codes. estimated_change_at_a_relaxed_volume_eV comes from the pressures and the bulk modulus, and isn't included in any value.", "lab_check": "This sort of host hasn't been checked. In metallic glasses, changes between guests in the main method's mean activation over the host's own atom missed those in measured activation energies of diffusion by 105% of their size.", "known_errors": "Sites differ, and one guest's barriers in one host scatter by a median 60% of their mean. A missed path leaves a barrier too high. Twice as many bowed paths from another seed moved 48 barriers by a mean of 0.000 eV (0.0% of their mean size). Going from the one k-point to the mesh moved 1309 barriers of voids and vacancies by a mean of 0.05 eV (5% of their mean size), and a 3×3×3 mesh then moved 16 voids' barriers by a mean of 0.02 eV (1% of their mean size). VASP's r²SCAN, on the same structures, differed from 23 barriers by a mean of 0.005 eV (0.5% of their mean size). The test of a top's order left 13 voids' barriers unchanged, 12 of them in metallic glasses. Three more, in trial cells of nitrides, gave no comparison, as the repeat found a lower start. No larger cell was tried.", "the_host": {"cells": "3 periodic cells with no surface, chosen from four or five for a low energy and no strong Bragg peak, though so small a cell can be partly ordered or demixed. Learned potentials quenched them from the melt (NEP89, under 1 GPa, at about 800 K/ps; PET-MAD-S 1.6 at about 400 K/ps), with springs to keep hot anions from pairing. The learned PET-MAD-S 1.6 annealed each briefly and kept whichever of 370 or more local disturbances, swaps of unlike atoms among them, lowered it, and r²SCAN relaxed it to about zero stress. Such a glass can still settle further, and a deposited film can be more porous, less pure or crystalline.", "atoms_in_a_cell": {"C": 28, "N": 28, "Ta": 56}, "in_r²SCAN_without_spin": {"density_g_cm3": 13.26, "one_cell's_rough_bulk_modulus_GPa": 240, "states_at_the_Fermi_level_per_eV_and_atom": 0.29, "mean_Bader_charges_e": {"C": -1.75, "N": -1.7, "Ta": 1.73}}}, "over_the_hops": {"on_Ta_sites": {"substitution_energy_eV": {"count": 4, "mean": {"r²SCAN": 4.82, "PBEsol": 4.7, "RPBE": 4.49}, "r²SCAN's_range": [3.65, 5.86], "r²SCAN's_standard_error": 0.57, "methods'_agreement_beyond_0.05_eV": {"on_each_member's_sign": {"agree": 4, "disagree": 0}, "on_each_pair's_order": {"agree": 5, "disagree": 1}}}, "binding_to_the_vacancy_eV": null, "barrier_eV": {"count": 1, "mean": {"r²SCAN": 0.13, "PBEsol": 0.14, "RPBE": 0.09}, "methods'_agreement_beyond_0.05_eV": {"on_each_member's_sign": {"agree": 1, "disagree": 0}}}, "activation_over_the_host's_own_atom_eV": null}}, "hops": [{"hop": 1, "cell": 1, "between_sites_of": "Ta", "no_barrier": "From both sites the guest relaxed to within 1 Å of one place, so it makes no hop between them.", "no_binding": "The guest's places with and without the vacancy are 1.7 Å apart, so the difference between two sites might count as binding.", "doubts": ["At the start, the guest lies over 1 Å from its place in the hop of the host's own atom."], "substitution_energy_eV": {"r²SCAN": 4.05, "PBEsol": 4.06, "RPBE": 3.91}, "barrier_of_the_host's_own_atom_eV": {"r²SCAN": 1.54, "PBEsol": 1.58, "RPBE": 1.54}, "vacancy's_formation_energy_with_no_guest_eV": {"r²SCAN": 2.7, "PBEsol": 3.16, "RPBE": 2.43}, "in_r²SCAN": {"with_no_vacancy": {"distance_from_the_site_Å": 0.3, "neighbours": {"C": {"count": 1, "shortest_Å": 2.43, "mean_Å": 2.43}, "Ta": {"count": 10, "shortest_Å": 2.73, "mean_Å": 3.17}}, "charge_e": -0.22, "volume_Å³": 23.8, "moment_μB": 0.0}, "at_the_start": {"neighbours": {"C": {"count": 2, "shortest_Å": 2.4, "mean_Å": 2.4}, "Ta": {"count": 6, "shortest_Å": 3.0}}, "charge_e": 0.62, "volume_Å³": 23.3, "moment_μB": 0.0, "atoms_near": "C -1.14 1.89 0.93; C -1.71 -1.24 -1.16; N 2.08 -0.56 -1.53; C -0.44 1.86 -2.22; Ta -1.00 -2.83 -0.01; Ta -0.20 0.69 2.99; Ta 2.34 -2.02 -0.12; Ta -1.78 0.40 -2.51; N 1.91 2.67 -0.09; N 0.85 -3.06 0.91; Ta 0.49 3.31 1.14; Ta -0.10 -2.25 2.73"}}}, {"hop": 2, "cell": 2, "between_sites_of": "Ta", "no_barrier": "From both sites the guest relaxed to within 1 Å of one place, so it makes no hop between them.", "no_binding": "The guest's places with and without the vacancy are 2.3 Å apart, so the difference between two sites would count as binding.", "doubts": ["At the start, the guest lies over 1 Å from its place in the hop of the host's own atom."], "substitution_energy_eV": {"r²SCAN": 3.65, "PBEsol": 3.59, "RPBE": 3.38}, "barrier_of_the_host's_own_atom_eV": {"r²SCAN": 1.11, "PBEsol": 1.12, "RPBE": 0.91}, "vacancy's_formation_energy_with_no_guest_eV": {"r²SCAN": 2.4, "PBEsol": 2.93, "RPBE": 2.15}, "in_r²SCAN": {"with_no_vacancy": {"distance_from_the_site_Å": 0.5, "neighbours": {"C": {"count": 1, "shortest_Å": 2.67, "mean_Å": 2.67}, "Ta": {"count": 8, "shortest_Å": 2.71, "mean_Å": 3.16}}, "charge_e": 0.12, "volume_Å³": 22.0, "moment_μB": 0.0}, "at_the_start": {"neighbours": {"C": {"count": 2, "shortest_Å": 2.43, "mean_Å": 2.56}, "Ta": {"count": 8, "shortest_Å": 3.0, "mean_Å": 3.34}}, "charge_e": 0.57, "volume_Å³": 23.3, "moment_μB": 0.0}}}, {"hop": 3, "cell": 2, "between_sites_of": "Ta", "no_barrier": "From both sites the guest relaxed to within 1 Å of one place, so it makes no hop between them.", "no_binding": "The guest's places with and without the vacancy are 2.3 Å apart, so the difference between two sites would count as binding.", "doubts": ["At the start, the guest lies over 1 Å from its place in the hop of the host's own atom."], "substitution_energy_eV": {"r²SCAN": 5.86, "PBEsol": 5.55, "RPBE": 5.42}, "barrier_of_the_host's_own_atom_eV": {"r²SCAN": 0.99, "PBEsol": 0.83, "RPBE": 0.94}, "vacancy's_formation_energy_with_no_guest_eV": {"r²SCAN": 2.45, "PBEsol": 3.0, "RPBE": 2.22}, "in_r²SCAN": {"with_no_vacancy": {"distance_from_the_site_Å": 0.4, "neighbours": {"C": {"count": 3, "shortest_Å": 2.42, "mean_Å": 2.53}, "N": {"count": 1, "shortest_Å": 2.51, "mean_Å": 2.51}, "Ta": {"count": 11, "shortest_Å": 2.85, "mean_Å": 3.17}}, "charge_e": 0.36, "volume_Å³": 20.1, "moment_μB": 0.0}, "at_the_start": {"neighbours": {"C": {"count": 1, "shortest_Å": 2.34, "mean_Å": 2.34}, "N": {"count": 1, "shortest_Å": 2.45, "mean_Å": 2.45}, "Ta": {"count": 9, "shortest_Å": 2.94, "mean_Å": 3.29}}, "charge_e": 0.57, "volume_Å³": 20.9, "moment_μB": 0.0, "atoms_near": "C -0.99 1.83 -1.07; N 1.49 -1.50 1.23; C -1.54 -1.74 1.62; C 2.21 1.19 1.36; Ta 2.90 -0.39 -0.22; Ta -1.71 0.24 -2.38; Ta 1.17 0.49 -2.75; Ta -1.20 0.17 2.80; C -1.08 -2.29 -1.76; N -0.77 2.07 2.18; C 2.09 -1.32 -2.00; C -2.71 -0.94 1.69; N -3.22 -0.43 -0.91; Ta 2.18 2.63 -0.08; Ta -2.47 -2.49 -0.22; C -3.10 0.49 1.64; Ta -0.76 3.43 0.49; Ta 2.24 -0.30 2.76; Ta -3.18 1.61 -0.30"}}}, {"hop": 4, "cell": 3, "between_sites_of": "Ta", "no_binding": "The guest's places with and without the vacancy are 1.2 Å apart, so the difference between two sites might count as binding.", "barrier_eV": {"r²SCAN": 0.13, "PBEsol": 0.14, "RPBE": 0.09}, "end_over_start_eV": {"r²SCAN": -0.48, "PBEsol": -0.51, "RPBE": -0.56}, "substitution_energy_eV": {"r²SCAN": 5.73, "PBEsol": 5.62, "RPBE": 5.24}, "barrier_of_the_host's_own_atom_eV": {"r²SCAN": 1.76, "PBEsol": 1.78, "RPBE": 1.61}, "vacancy's_formation_energy_with_no_guest_eV": {"PBEsol": 3.62, "RPBE": 2.88}, "log10_of_the_hop's_rate_per_s": {"100 °C": {"r²SCAN": 11.2, "PBEsol": 10.9, "RPBE": 11.7, "spread": 0.8}, "400 °C": {"r²SCAN": 12.2, "PBEsol": 12.1, "RPBE": 12.5, "spread": 0.4}}, "in_r²SCAN": {"with_no_vacancy": {"distance_from_the_site_Å": 0.6, "neighbours": {"N": {"count": 2, "shortest_Å": 2.26, "mean_Å": 2.28}, "Ta": {"count": 8, "shortest_Å": 2.86, "mean_Å": 3.11}}, "charge_e": 0.44, "volume_Å³": 21.4, "moment_μB": 0.0}, "at_the_start": {"neighbours": {"C": {"count": 1, "shortest_Å": 2.32, "mean_Å": 2.32}, "N": {"count": 3, "shortest_Å": 2.19, "mean_Å": 2.35}, "Ta": {"count": 6, "shortest_Å": 2.86, "mean_Å": 3.28}}, "charge_e": 1.22, "volume_Å³": 19.5, "moment_μB": 0.0, "atoms_near": "N 1.72 -0.79 1.10; C -1.45 1.23 1.34; N -1.28 -1.99 0.29; N -0.63 1.70 -1.70; N 1.27 -1.73 -1.66; Ta -0.62 2.78 0.17; Ta 3.04 -0.56 -0.51; N -2.09 -1.07 -2.12; Ta -0.46 -2.92 -1.35; Ta 1.51 2.10 -2.11; Ta -3.17 -1.48 -0.16"}, "at_the_top": {"neighbours": {"C": {"count": 1, "shortest_Å": 2.3, "mean_Å": 2.3}, "N": {"count": 2, "shortest_Å": 2.26, "mean_Å": 2.36}, "Ta": {"count": 6, "shortest_Å": 2.81, "mean_Å": 3.29}}, "charge_e": 0.94, "volume_Å³": 21.5, "moment_μB": 0.0, "atoms_near": "N 1.80 -1.17 0.71; C -1.81 1.08 0.93; N -1.45 -1.99 -0.14; N -0.87 1.45 -2.10; Ta -0.92 2.64 -0.30; N 1.02 -1.88 -2.09; Ta 2.81 -0.73 -1.05; Ta 2.39 -0.12 2.27; Ta 1.22 1.92 -2.57; Ta -0.75 -2.99 -1.77; Ta 1.32 -2.94 1.57"}, "moving_most_across_the_top": "the guest", "at_the_end": {"neighbours": {"C": {"count": 2, "shortest_Å": 2.17, "mean_Å": 2.38}, "N": {"count": 1, "shortest_Å": 2.32, "mean_Å": 2.32}, "Ta": {"count": 9, "shortest_Å": 3.0, "mean_Å": 3.26}}, "charge_e": 0.76, "volume_Å³": 20.9, "moment_μB": 0.0}, "jump_Å": 2.12, "neighbours_left_behind": 7, "other_atoms_that_moved_over_1_Å": [], "band": [[0.0, 0.0], [0.6, 0.12], [1.1, -0.19], [1.5, -0.25], [1.8, -0.61], [2.0, -0.5], [2.1, -0.44]], "band's_warnings": ["neb_end_point"], "other_bands'_tops_eV": ["0.12"], "moved_with_spin": false, "rise_in_the_cell's_pressure_from_start_to_top_GPa": 0.18, "estimated_change_at_a_relaxed_volume_eV": {"barrier": -0.02}}}], "run_times": ["r²SCAN relaxations and elastic bands in our DFT code, for a hop into a vacancy, 4 runs (111 atoms): 32 to 45 s each on one H200.", "searches for lower electronic states, and single points in r²SCAN, PBEsol and RPBE, in our DFT code, 6 runs (111 to 112 atoms): 37 to 116 s each on one H200.", "a search for paths on the learned potential PET-MAD-S 1.6, 4 runs (111 atoms): 70 to 740 s each on 4 vCPUs (AMD EPYC).", "r²SCAN relaxations and elastic bands in our DFT code, for a hop into a vacancy, 4 runs (111 atoms): 20 to 73 s each on one H100.", "searches for lower electronic states, and single points in r²SCAN, PBEsol and RPBE, in our DFT code, 9 runs (111 to 112 atoms): 37 to 119 s each on one H100.", "r²SCAN relaxations in our DFT code, of a guest on the host's site, 4 runs (112 atoms): 340 to 1,253 s each on 8 vCPUs (AMD EPYC, Intel Xeon).", "r²SCAN relaxation of an element's crystal in our DFT code, 2 runs (1 to 2 atoms): 11 to 18 s each on 8 vCPUs (AMD EPYC).", "PBEsol relaxation of an element's crystal in our DFT code, 2 runs (1 to 2 atoms): 8 to 12 s each on 8 vCPUs (AMD EPYC).", "RPBE relaxation of an element's crystal in our DFT code, 2 runs (1 to 2 atoms): 9 to 13 s each on 8 vCPUs (AMD EPYC)."]}